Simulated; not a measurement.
{"series": "Quadrupole couplings: oxygen vacancies in amorphous In–Ga–Zn oxides with Ga:Zn = 2:1", "what_changes": "In's share of the cations, and the rate of cooling where the members' names differ in it", "about": "These values are gathered from the members' own records, and the series may have further members that aren't given here. A pair of members is compared in the methods that have both. The methods disagree on it if two put it in opposite orders, each by more than any stated margin, and it's otherwise too close to tell if one is within that margin. Signs are counted likewise. A percentage is null where the mean size is within the margin. Agreement between methods doesn't show that they're right.", "quantities": [{"quantity": "the mean over a film of the size of ¹⁷O's C_Q at the most changed O within 4 Å at charge +2, in MHz", "methods_and_checks": ["Plane-wave PAW DFT in VASP 6.6.1, with the potentials In_d, Ga_d_GW, Zn, O and H, at 450 eV, in a periodic amorphous cell of about 72 metal atoms, made self-consistent at the one k-point (¼, ¼, ¼). Each run begins with a rough one in PBEsol, which in a charged cell gives a BRMIX warning, as it starts from neutral atoms. Every run is a single point at a structure that r²SCAN relaxed in our DFT code, in a cell that a learned potential had quenched. A defect's structure is a minimum from a search about one site. It needn't be the lowest there, nor its charge the stable one. The cell has one defect for about 100 O, and a uniform background cancels any charge. Its O are matched to the perfect film's by the least movement, which also names any vacant site, and a distance from the defect is from the nearest of that site and its H. r²SCAN and LAK are meta-GGAs, and HSE06 is a screened hybrid. A quadrupole coupling, as NMR sees it, is C_Q = eQV_zz/h, where V_zz is the largest principal value in size of the electric field gradient at the nucleus, with the atoms at rest and no spin. η is that tensor's asymmetry, from 0 to 1, and near 1 the sign of C_Q means little. Q is 2.85783 for ²H, −25.58 for ¹⁷O, 772 for ¹¹⁵In, 107 for ⁷¹Ga and 122 for ⁶⁷Zn, in mb (Pyykkö, Mol. Phys. 116, 1328, 2018), the last good to 8%. The cores are frozen, so their polarisation is left out. The atoms described are any H, any hydroxyl's O, the nearest metal to any H on metal and, where electrons are trapped, the nearby metal or pair of metals whose spheres gain most s electrons in r²SCAN. Beside an H, those must also match the metals that hold the electrons in our DFT code. If that leaves no O or no metal, the most changed one is added, which is that within 4 Å whose 1s level the defect moves most, up or down. In, Ga and Zn count as bonded to O within 2.65, 2.35 and 2.5 Å, and to H within 2.45, 2.2 and 2.25, and H to O within 1.3. Against PySCF's r²SCAN with all electrons in 11 small molecules, the gradients at In, Ga and Zn were on average 10 to 12% too small with the usual potentials, and 2 to 4% with semicore ones, which free the next s and p shells. With either they were about 4% too small at O, and 3% too large at H. In four cells of amorphous InGaZnO₄, semicore potentials raised In's by 10%, Ga's by 9% and Zn's by 4%. No value here is corrected for that. In five defects' cells with the usual potentials, a cutoff of 600 eV or four k-points moved an element's in r²SCAN by under 1% on average. No larger cell was tried, and no second code has repeated a film. Against seven measured couplings of Zn, Ga and O in crystalline oxides and hydroxides, r²SCAN's median miss was 20%, which misses our bar of 15%, LAK's 20% and HSE06's 18%. r²SCAN's were 20 to 26% too small at three Ga, 43% at the one Zn, and up to 17% too large at three O. With semicore potentials, which we tried afterwards, its median miss was 18%. We found none at In or H, or in a film. Sites with no such form, which can be most of them, give no value. Two sites that lead to one form count once, and a quantity is over those that have it in all its methods. The methods share their atoms, so they can agree on a difference that is only the sample's scatter."], "members": [{"member": "In:Ga:Zn = 0:2:1, cooled at 10 K/ps", "note": "Over 34 values, with a standard error of about 0.22. In 15, the form leaves a lasting rearrangement of the film. In 3, the form lies over another that a wider search found at its site.", "r²SCAN": 4.98, "LAK": 4.68, "HSE06": 5.15}, {"member": "In:Ga:Zn = 1:2:1, cooled at 10 K/ps", "note": "Over 34 values, with a standard error of about 0.25. In 12, the form leaves a lasting rearrangement of the film. In 4, the form lies over another that a wider search found at its site. In 2, the form relaxes to another structure in HSE06.", "r²SCAN": 4.23, "LAK": 4.0, "HSE06": 4.37}, {"member": "In:Ga:Zn = 3:2:1, cooled at 10 K/ps", "note": "Over 36 values, with a standard error of about 0.22. In 7, the form lies over another that a wider search found at its site. In 11, the form leaves a lasting rearrangement of the film. In 1, the form relaxes to another structure in HSE06.", "r²SCAN": 3.92, "LAK": 3.69, "HSE06": 4.09}], "agreement": {"margin": 0.36, "all methods": {"on_each_member's_sign": {"agree": 3, "disagree": 0}, "on_each_pair's_order": {"agree": 2, "disagree": 0, "too_close_to_tell": 1}}, "LAK against r²SCAN": {"on_each_member's_sign": {"agree": 3, "disagree": 0}, "on_each_pair's_order": {"agree": 2, "disagree": 0, "too_close_to_tell": 1}, "mean_difference": -0.253, "mean_absolute_difference_as_percent_of_the_mean_size": 5.8, "mean_absolute_difference_in_changes_between_members_as_percent_of_their_mean_size": 6.6}, "HSE06 against r²SCAN": {"on_each_member's_sign": {"agree": 3, "disagree": 0}, "on_each_pair's_order": {"agree": 2, "disagree": 0, "too_close_to_tell": 1}, "mean_difference": 0.16, "mean_absolute_difference_as_percent_of_the_mean_size": 3.7, "mean_absolute_difference_in_changes_between_members_as_percent_of_their_mean_size": 2.8}}}, {"quantity": "the mean over a film of the size of ¹⁷O's C_Q at the most changed O within 4 Å at charge 0, in MHz", "methods_and_checks": ["Plane-wave PAW DFT in VASP 6.6.1, with the potentials In_d, Ga_d_GW, Zn, O and H, at 450 eV, in a periodic amorphous cell of about 72 metal atoms, made self-consistent at the one k-point (¼, ¼, ¼). Each run begins with a rough one in PBEsol, which in a charged cell gives a BRMIX warning, as it starts from neutral atoms. Every run is a single point at a structure that r²SCAN relaxed in our DFT code, in a cell that a learned potential had quenched. A defect's structure is a minimum from a search about one site. It needn't be the lowest there, nor its charge the stable one. The cell has one defect for about 100 O, and a uniform background cancels any charge. Its O are matched to the perfect film's by the least movement, which also names any vacant site, and a distance from the defect is from the nearest of that site and its H. r²SCAN and LAK are meta-GGAs, and HSE06 is a screened hybrid. A quadrupole coupling, as NMR sees it, is C_Q = eQV_zz/h, where V_zz is the largest principal value in size of the electric field gradient at the nucleus, with the atoms at rest and no spin. η is that tensor's asymmetry, from 0 to 1, and near 1 the sign of C_Q means little. Q is 2.85783 for ²H, −25.58 for ¹⁷O, 772 for ¹¹⁵In, 107 for ⁷¹Ga and 122 for ⁶⁷Zn, in mb (Pyykkö, Mol. Phys. 116, 1328, 2018), the last good to 8%. The cores are frozen, so their polarisation is left out. The atoms described are any H, any hydroxyl's O, the nearest metal to any H on metal and, where electrons are trapped, the nearby metal or pair of metals whose spheres gain most s electrons in r²SCAN. Beside an H, those must also match the metals that hold the electrons in our DFT code. If that leaves no O or no metal, the most changed one is added, which is that within 4 Å whose 1s level the defect moves most, up or down. In, Ga and Zn count as bonded to O within 2.65, 2.35 and 2.5 Å, and to H within 2.45, 2.2 and 2.25, and H to O within 1.3. Against PySCF's r²SCAN with all electrons in 11 small molecules, the gradients at In, Ga and Zn were on average 10 to 12% too small with the usual potentials, and 2 to 4% with semicore ones, which free the next s and p shells. With either they were about 4% too small at O, and 3% too large at H. In four cells of amorphous InGaZnO₄, semicore potentials raised In's by 10%, Ga's by 9% and Zn's by 4%. No value here is corrected for that. In five defects' cells with the usual potentials, a cutoff of 600 eV or four k-points moved an element's in r²SCAN by under 1% on average. No larger cell was tried, and no second code has repeated a film. Against seven measured couplings of Zn, Ga and O in crystalline oxides and hydroxides, r²SCAN's median miss was 20%, which misses our bar of 15%, LAK's 20% and HSE06's 18%. r²SCAN's were 20 to 26% too small at three Ga, 43% at the one Zn, and up to 17% too large at three O. With semicore potentials, which we tried afterwards, its median miss was 18%. We found none at In or H, or in a film. Sites with no such form, which can be most of them, give no value. Two sites that lead to one form count once, and a quantity is over those that have it in all its methods. The methods share their atoms, so they can agree on a difference that is only the sample's scatter."], "members": [{"member": "In:Ga:Zn = 0:2:1, cooled at 10 K/ps", "note": "Over 32 values, with a standard error of about 0.19. In 8, the form leaves a lasting rearrangement of the film.", "r²SCAN": 4.95, "LAK": 4.67, "HSE06": 5.11}, {"member": "In:Ga:Zn = 1:2:1, cooled at 10 K/ps", "note": "Over 32 values, with a standard error of about 0.24. In 7, the form leaves a lasting rearrangement of the film.", "r²SCAN": 4.92, "LAK": 4.61, "HSE06": 5.09}, {"member": "In:Ga:Zn = 3:2:1, cooled at 10 K/ps", "note": "Over 32 values, with a standard error of about 0.21. In 3, the form relaxes to another structure in HSE06. In 5, the form is shallow in r²SCAN, and may ionise in a larger cell. In 2, the form leaves a lasting rearrangement of the film.", "r²SCAN": 4.1, "LAK": 3.86, "HSE06": 4.27}], "agreement": {"margin": 0.33, "all methods": {"on_each_member's_sign": {"agree": 3, "disagree": 0}, "on_each_pair's_order": {"agree": 2, "disagree": 0, "too_close_to_tell": 1}}, "LAK against r²SCAN": {"on_each_member's_sign": {"agree": 3, "disagree": 0}, "on_each_pair's_order": {"agree": 2, "disagree": 0, "too_close_to_tell": 1}, "mean_difference": -0.277, "mean_absolute_difference_as_percent_of_the_mean_size": 5.9, "mean_absolute_difference_in_changes_between_members_as_percent_of_their_mean_size": 8.2}, "HSE06 against r²SCAN": {"on_each_member's_sign": {"agree": 3, "disagree": 0}, "on_each_pair's_order": {"agree": 2, "disagree": 0, "too_close_to_tell": 1}, "mean_difference": 0.167, "mean_absolute_difference_as_percent_of_the_mean_size": 3.6, "mean_absolute_difference_in_changes_between_members_as_percent_of_their_mean_size": 1.2}}}, {"quantity": "the mean over a film of the size of ⁶⁷Zn's C_Q at a metal with a share of the trapped electrons at charge 0, in MHz", "methods_and_checks": ["Plane-wave PAW DFT in VASP 6.6.1, with the potentials In_d, Ga_d_GW, Zn, O and H, at 450 eV, in a periodic amorphous cell of about 72 metal atoms, made self-consistent at the one k-point (¼, ¼, ¼). Each run begins with a rough one in PBEsol, which in a charged cell gives a BRMIX warning, as it starts from neutral atoms. Every run is a single point at a structure that r²SCAN relaxed in our DFT code, in a cell that a learned potential had quenched. A defect's structure is a minimum from a search about one site. It needn't be the lowest there, nor its charge the stable one. The cell has one defect for about 100 O, and a uniform background cancels any charge. Its O are matched to the perfect film's by the least movement, which also names any vacant site, and a distance from the defect is from the nearest of that site and its H. r²SCAN and LAK are meta-GGAs, and HSE06 is a screened hybrid. A quadrupole coupling, as NMR sees it, is C_Q = eQV_zz/h, where V_zz is the largest principal value in size of the electric field gradient at the nucleus, with the atoms at rest and no spin. η is that tensor's asymmetry, from 0 to 1, and near 1 the sign of C_Q means little. Q is 2.85783 for ²H, −25.58 for ¹⁷O, 772 for ¹¹⁵In, 107 for ⁷¹Ga and 122 for ⁶⁷Zn, in mb (Pyykkö, Mol. Phys. 116, 1328, 2018), the last good to 8%. The cores are frozen, so their polarisation is left out. The atoms described are any H, any hydroxyl's O, the nearest metal to any H on metal and, where electrons are trapped, the nearby metal or pair of metals whose spheres gain most s electrons in r²SCAN. Beside an H, those must also match the metals that hold the electrons in our DFT code. If that leaves no O or no metal, the most changed one is added, which is that within 4 Å whose 1s level the defect moves most, up or down. In, Ga and Zn count as bonded to O within 2.65, 2.35 and 2.5 Å, and to H within 2.45, 2.2 and 2.25, and H to O within 1.3. Against PySCF's r²SCAN with all electrons in 11 small molecules, the gradients at In, Ga and Zn were on average 10 to 12% too small with the usual potentials, and 2 to 4% with semicore ones, which free the next s and p shells. With either they were about 4% too small at O, and 3% too large at H. In four cells of amorphous InGaZnO₄, semicore potentials raised In's by 10%, Ga's by 9% and Zn's by 4%. No value here is corrected for that. In five defects' cells with the usual potentials, a cutoff of 600 eV or four k-points moved an element's in r²SCAN by under 1% on average. No larger cell was tried, and no second code has repeated a film. Against seven measured couplings of Zn, Ga and O in crystalline oxides and hydroxides, r²SCAN's median miss was 20%, which misses our bar of 15%, LAK's 20% and HSE06's 18%. r²SCAN's were 20 to 26% too small at three Ga, 43% at the one Zn, and up to 17% too large at three O. With semicore potentials, which we tried afterwards, its median miss was 18%. We found none at In or H, or in a film. Sites with no such form, which can be most of them, give no value. Two sites that lead to one form count once, and a quantity is over those that have it in all its methods. The methods share their atoms, so they can agree on a difference that is only the sample's scatter."], "members": [{"member": "In:Ga:Zn = 0:2:1, cooled at 10 K/ps", "note": "Over 9 values, with a standard error of about 4.5. In 2, the form leaves a lasting rearrangement of the film.", "r²SCAN": 25.2, "LAK": 25.8, "HSE06": 26.2}, {"member": "In:Ga:Zn = 1:2:1, cooled at 10 K/ps", "note": "Over 5 values, with a standard error of about 3.3. In 1, the form leaves a lasting rearrangement of the film.", "r²SCAN": 17.2, "LAK": 17.5, "HSE06": 17.9}, {"member": "In:Ga:Zn = 3:2:1, cooled at 10 K/ps", "note": "Over 5 values, with a standard error of about 2.8.", "r²SCAN": 20.4, "LAK": 21.3, "HSE06": 21.4}], "agreement": {"margin": 6.4, "all methods": {"on_each_member's_sign": {"agree": 3, "disagree": 0}, "on_each_pair's_order": {"agree": 1, "disagree": 0, "too_close_to_tell": 2}}, "LAK against r²SCAN": {"on_each_member's_sign": {"agree": 3, "disagree": 0}, "on_each_pair's_order": {"agree": 1, "disagree": 0, "too_close_to_tell": 2}, "mean_difference": 0.6, "mean_absolute_difference_as_percent_of_the_mean_size": 2.9, "mean_absolute_difference_in_changes_between_members_as_percent_of_their_mean_size": null}, "HSE06 against r²SCAN": {"on_each_member's_sign": {"agree": 3, "disagree": 0}, "on_each_pair's_order": {"agree": 1, "disagree": 0, "too_close_to_tell": 2}, "mean_difference": 0.9, "mean_absolute_difference_as_percent_of_the_mean_size": 4.3, "mean_absolute_difference_in_changes_between_members_as_percent_of_their_mean_size": null}}}, {"quantity": "the mean over a film of the size of ⁶⁷Zn's C_Q at the most changed metal within 4 Å at charge +2, in MHz", "methods_and_checks": ["Plane-wave PAW DFT in VASP 6.6.1, with the potentials In_d, Ga_d_GW, Zn, O and H, at 450 eV, in a periodic amorphous cell of about 72 metal atoms, made self-consistent at the one k-point (¼, ¼, ¼). Each run begins with a rough one in PBEsol, which in a charged cell gives a BRMIX warning, as it starts from neutral atoms. Every run is a single point at a structure that r²SCAN relaxed in our DFT code, in a cell that a learned potential had quenched. A defect's structure is a minimum from a search about one site. It needn't be the lowest there, nor its charge the stable one. The cell has one defect for about 100 O, and a uniform background cancels any charge. Its O are matched to the perfect film's by the least movement, which also names any vacant site, and a distance from the defect is from the nearest of that site and its H. r²SCAN and LAK are meta-GGAs, and HSE06 is a screened hybrid. A quadrupole coupling, as NMR sees it, is C_Q = eQV_zz/h, where V_zz is the largest principal value in size of the electric field gradient at the nucleus, with the atoms at rest and no spin. η is that tensor's asymmetry, from 0 to 1, and near 1 the sign of C_Q means little. Q is 2.85783 for ²H, −25.58 for ¹⁷O, 772 for ¹¹⁵In, 107 for ⁷¹Ga and 122 for ⁶⁷Zn, in mb (Pyykkö, Mol. Phys. 116, 1328, 2018), the last good to 8%. The cores are frozen, so their polarisation is left out. The atoms described are any H, any hydroxyl's O, the nearest metal to any H on metal and, where electrons are trapped, the nearby metal or pair of metals whose spheres gain most s electrons in r²SCAN. Beside an H, those must also match the metals that hold the electrons in our DFT code. If that leaves no O or no metal, the most changed one is added, which is that within 4 Å whose 1s level the defect moves most, up or down. In, Ga and Zn count as bonded to O within 2.65, 2.35 and 2.5 Å, and to H within 2.45, 2.2 and 2.25, and H to O within 1.3. Against PySCF's r²SCAN with all electrons in 11 small molecules, the gradients at In, Ga and Zn were on average 10 to 12% too small with the usual potentials, and 2 to 4% with semicore ones, which free the next s and p shells. With either they were about 4% too small at O, and 3% too large at H. In four cells of amorphous InGaZnO₄, semicore potentials raised In's by 10%, Ga's by 9% and Zn's by 4%. No value here is corrected for that. In five defects' cells with the usual potentials, a cutoff of 600 eV or four k-points moved an element's in r²SCAN by under 1% on average. No larger cell was tried, and no second code has repeated a film. Against seven measured couplings of Zn, Ga and O in crystalline oxides and hydroxides, r²SCAN's median miss was 20%, which misses our bar of 15%, LAK's 20% and HSE06's 18%. r²SCAN's were 20 to 26% too small at three Ga, 43% at the one Zn, and up to 17% too large at three O. With semicore potentials, which we tried afterwards, its median miss was 18%. We found none at In or H, or in a film. Sites with no such form, which can be most of them, give no value. Two sites that lead to one form count once, and a quantity is over those that have it in all its methods. The methods share their atoms, so they can agree on a difference that is only the sample's scatter."], "members": [{"member": "In:Ga:Zn = 0:2:1, cooled at 10 K/ps", "note": "Over 12 values, with a standard error of about 4.0. In 5, the form leaves a lasting rearrangement of the film. In 1, the form lies over another that a wider search found at its site.", "r²SCAN": 40.7, "LAK": 41.4, "HSE06": 41.4}, {"member": "In:Ga:Zn = 1:2:1, cooled at 10 K/ps", "note": "Over 12 values, with a standard error of about 3.6. In 3, the form leaves a lasting rearrangement of the film. In 1, the form lies over another that a wider search found at its site.", "r²SCAN": 43.2, "LAK": 43.8, "HSE06": 43.9}, {"member": "In:Ga:Zn = 3:2:1, cooled at 10 K/ps", "note": "Over 9 values, with a standard error of about 3.9. In 5, the form leaves a lasting rearrangement of the film. In 2, the form lies over another that a wider search found at its site.", "r²SCAN": 39.6, "LAK": 40.3, "HSE06": 40.1}], "agreement": {"margin": 5.6, "all methods": {"on_each_member's_sign": {"agree": 3, "disagree": 0}, "on_each_pair's_order": {"agree": 0, "disagree": 0, "too_close_to_tell": 3}}, "LAK against r²SCAN": {"on_each_member's_sign": {"agree": 3, "disagree": 0}, "on_each_pair's_order": {"agree": 0, "disagree": 0, "too_close_to_tell": 3}, "mean_difference": 0.667, "mean_absolute_difference_as_percent_of_the_mean_size": 1.6, "mean_absolute_difference_in_changes_between_members_as_percent_of_their_mean_size": null}, "HSE06 against r²SCAN": {"on_each_member's_sign": {"agree": 3, "disagree": 0}, "on_each_pair's_order": {"agree": 0, "disagree": 0, "too_close_to_tell": 3}, "mean_difference": 0.633, "mean_absolute_difference_as_percent_of_the_mean_size": 1.5, "mean_absolute_difference_in_changes_between_members_as_percent_of_their_mean_size": null}}}, {"quantity": "the mean over a film of the size of ⁷¹Ga's C_Q at a metal with a share of the trapped electrons at charge 0, in MHz", "methods_and_checks": ["Plane-wave PAW DFT in VASP 6.6.1, with the potentials In_d, Ga_d_GW, Zn, O and H, at 450 eV, in a periodic amorphous cell of about 72 metal atoms, made self-consistent at the one k-point (¼, ¼, ¼). Each run begins with a rough one in PBEsol, which in a charged cell gives a BRMIX warning, as it starts from neutral atoms. Every run is a single point at a structure that r²SCAN relaxed in our DFT code, in a cell that a learned potential had quenched. A defect's structure is a minimum from a search about one site. It needn't be the lowest there, nor its charge the stable one. The cell has one defect for about 100 O, and a uniform background cancels any charge. Its O are matched to the perfect film's by the least movement, which also names any vacant site, and a distance from the defect is from the nearest of that site and its H. r²SCAN and LAK are meta-GGAs, and HSE06 is a screened hybrid. A quadrupole coupling, as NMR sees it, is C_Q = eQV_zz/h, where V_zz is the largest principal value in size of the electric field gradient at the nucleus, with the atoms at rest and no spin. η is that tensor's asymmetry, from 0 to 1, and near 1 the sign of C_Q means little. Q is 2.85783 for ²H, −25.58 for ¹⁷O, 772 for ¹¹⁵In, 107 for ⁷¹Ga and 122 for ⁶⁷Zn, in mb (Pyykkö, Mol. Phys. 116, 1328, 2018), the last good to 8%. The cores are frozen, so their polarisation is left out. The atoms described are any H, any hydroxyl's O, the nearest metal to any H on metal and, where electrons are trapped, the nearby metal or pair of metals whose spheres gain most s electrons in r²SCAN. Beside an H, those must also match the metals that hold the electrons in our DFT code. If that leaves no O or no metal, the most changed one is added, which is that within 4 Å whose 1s level the defect moves most, up or down. In, Ga and Zn count as bonded to O within 2.65, 2.35 and 2.5 Å, and to H within 2.45, 2.2 and 2.25, and H to O within 1.3. Against PySCF's r²SCAN with all electrons in 11 small molecules, the gradients at In, Ga and Zn were on average 10 to 12% too small with the usual potentials, and 2 to 4% with semicore ones, which free the next s and p shells. With either they were about 4% too small at O, and 3% too large at H. In four cells of amorphous InGaZnO₄, semicore potentials raised In's by 10%, Ga's by 9% and Zn's by 4%. No value here is corrected for that. In five defects' cells with the usual potentials, a cutoff of 600 eV or four k-points moved an element's in r²SCAN by under 1% on average. No larger cell was tried, and no second code has repeated a film. Against seven measured couplings of Zn, Ga and O in crystalline oxides and hydroxides, r²SCAN's median miss was 20%, which misses our bar of 15%, LAK's 20% and HSE06's 18%. r²SCAN's were 20 to 26% too small at three Ga, 43% at the one Zn, and up to 17% too large at three O. With semicore potentials, which we tried afterwards, its median miss was 18%. We found none at In or H, or in a film. Sites with no such form, which can be most of them, give no value. Two sites that lead to one form count once, and a quantity is over those that have it in all its methods. The methods share their atoms, so they can agree on a difference that is only the sample's scatter."], "members": [{"member": "In:Ga:Zn = 0:2:1, cooled at 10 K/ps", "note": "Over 52 values, with a standard error of about 1.0. In 14, the form leaves a lasting rearrangement of the film.", "r²SCAN": 21.5, "LAK": 22.5, "HSE06": 22.5}, {"member": "In:Ga:Zn = 1:2:1, cooled at 10 K/ps", "note": "Over 38 values, with a standard error of about 1.0. In 7, the form leaves a lasting rearrangement of the film.", "r²SCAN": 19.2, "LAK": 20.0, "HSE06": 20.0}, {"member": "In:Ga:Zn = 3:2:1, cooled at 10 K/ps", "note": "Over 19 values, with a standard error of about 1.0. In 2, the form relaxes to another structure in HSE06. In 2, the form leaves a lasting rearrangement of the film.", "r²SCAN": 18.2, "LAK": 19.2, "HSE06": 19.1}], "agreement": {"margin": 1.5, "all methods": {"on_each_member's_sign": {"agree": 3, "disagree": 0}, "on_each_pair's_order": {"agree": 2, "disagree": 0, "too_close_to_tell": 1}}, "LAK against r²SCAN": {"on_each_member's_sign": {"agree": 3, "disagree": 0}, "on_each_pair's_order": {"agree": 2, "disagree": 0, "too_close_to_tell": 1}, "mean_difference": 0.933, "mean_absolute_difference_as_percent_of_the_mean_size": 4.8, "mean_absolute_difference_in_changes_between_members_as_percent_of_their_mean_size": 6.1}, "HSE06 against r²SCAN": {"on_each_member's_sign": {"agree": 3, "disagree": 0}, "on_each_pair's_order": {"agree": 2, "disagree": 0, "too_close_to_tell": 1}, "mean_difference": 0.9, "mean_absolute_difference_as_percent_of_the_mean_size": 4.6, "mean_absolute_difference_in_changes_between_members_as_percent_of_their_mean_size": 6.1}}}, {"quantity": "the mean over a film of the size of ⁷¹Ga's C_Q at the most changed metal within 4 Å at charge +2, in MHz", "methods_and_checks": ["Plane-wave PAW DFT in VASP 6.6.1, with the potentials In_d, Ga_d_GW, Zn, O and H, at 450 eV, in a periodic amorphous cell of about 72 metal atoms, made self-consistent at the one k-point (¼, ¼, ¼). Each run begins with a rough one in PBEsol, which in a charged cell gives a BRMIX warning, as it starts from neutral atoms. Every run is a single point at a structure that r²SCAN relaxed in our DFT code, in a cell that a learned potential had quenched. A defect's structure is a minimum from a search about one site. It needn't be the lowest there, nor its charge the stable one. The cell has one defect for about 100 O, and a uniform background cancels any charge. Its O are matched to the perfect film's by the least movement, which also names any vacant site, and a distance from the defect is from the nearest of that site and its H. r²SCAN and LAK are meta-GGAs, and HSE06 is a screened hybrid. A quadrupole coupling, as NMR sees it, is C_Q = eQV_zz/h, where V_zz is the largest principal value in size of the electric field gradient at the nucleus, with the atoms at rest and no spin. η is that tensor's asymmetry, from 0 to 1, and near 1 the sign of C_Q means little. Q is 2.85783 for ²H, −25.58 for ¹⁷O, 772 for ¹¹⁵In, 107 for ⁷¹Ga and 122 for ⁶⁷Zn, in mb (Pyykkö, Mol. Phys. 116, 1328, 2018), the last good to 8%. The cores are frozen, so their polarisation is left out. The atoms described are any H, any hydroxyl's O, the nearest metal to any H on metal and, where electrons are trapped, the nearby metal or pair of metals whose spheres gain most s electrons in r²SCAN. Beside an H, those must also match the metals that hold the electrons in our DFT code. If that leaves no O or no metal, the most changed one is added, which is that within 4 Å whose 1s level the defect moves most, up or down. In, Ga and Zn count as bonded to O within 2.65, 2.35 and 2.5 Å, and to H within 2.45, 2.2 and 2.25, and H to O within 1.3. Against PySCF's r²SCAN with all electrons in 11 small molecules, the gradients at In, Ga and Zn were on average 10 to 12% too small with the usual potentials, and 2 to 4% with semicore ones, which free the next s and p shells. With either they were about 4% too small at O, and 3% too large at H. In four cells of amorphous InGaZnO₄, semicore potentials raised In's by 10%, Ga's by 9% and Zn's by 4%. No value here is corrected for that. In five defects' cells with the usual potentials, a cutoff of 600 eV or four k-points moved an element's in r²SCAN by under 1% on average. No larger cell was tried, and no second code has repeated a film. Against seven measured couplings of Zn, Ga and O in crystalline oxides and hydroxides, r²SCAN's median miss was 20%, which misses our bar of 15%, LAK's 20% and HSE06's 18%. r²SCAN's were 20 to 26% too small at three Ga, 43% at the one Zn, and up to 17% too large at three O. With semicore potentials, which we tried afterwards, its median miss was 18%. We found none at In or H, or in a film. Sites with no such form, which can be most of them, give no value. Two sites that lead to one form count once, and a quantity is over those that have it in all its methods. The methods share their atoms, so they can agree on a difference that is only the sample's scatter."], "members": [{"member": "In:Ga:Zn = 0:2:1, cooled at 10 K/ps", "note": "Over 22 values, with a standard error of about 2.3. In 10, the form leaves a lasting rearrangement of the film. In 2, the form lies over another that a wider search found at its site.", "r²SCAN": 26.9, "LAK": 27.0, "HSE06": 28.0}, {"member": "In:Ga:Zn = 1:2:1, cooled at 10 K/ps", "note": "Over 16 values, with a standard error of about 3.4. In 6, the form leaves a lasting rearrangement of the film. In 2, the form lies over another that a wider search found at its site. In 1, the form relaxes to another structure in HSE06.", "r²SCAN": 29.0, "LAK": 29.0, "HSE06": 30.1}, {"member": "In:Ga:Zn = 3:2:1, cooled at 10 K/ps", "note": "Over 9 values, with a standard error of about 3.2. In 4, the form leaves a lasting rearrangement of the film. In 2, the form lies over another that a wider search found at its site.", "r²SCAN": 23.8, "LAK": 23.9, "HSE06": 24.7}], "agreement": {"margin": 4.8, "all methods": {"on_each_member's_sign": {"agree": 3, "disagree": 0}, "on_each_pair's_order": {"agree": 1, "disagree": 0, "too_close_to_tell": 2}}, "LAK against r²SCAN": {"on_each_member's_sign": {"agree": 3, "disagree": 0}, "on_each_pair's_order": {"agree": 1, "disagree": 0, "too_close_to_tell": 2}, "mean_difference": 0.0667, "mean_absolute_difference_as_percent_of_the_mean_size": 0.3, "mean_absolute_difference_in_changes_between_members_as_percent_of_their_mean_size": null}, "HSE06 against r²SCAN": {"on_each_member's_sign": {"agree": 3, "disagree": 0}, "on_each_pair's_order": {"agree": 1, "disagree": 0, "too_close_to_tell": 2}, "mean_difference": 1.03, "mean_absolute_difference_as_percent_of_the_mean_size": 3.9, "mean_absolute_difference_in_changes_between_members_as_percent_of_their_mean_size": null}}}, {"quantity": "the mean over a film of the size of ¹¹⁵In's C_Q at a metal with a share of the trapped electrons at charge 0, in MHz", "methods_and_checks": ["Plane-wave PAW DFT in VASP 6.6.1, with the potentials In_d, Ga_d_GW, Zn, O and H, at 450 eV, in a periodic amorphous cell of about 72 metal atoms, made self-consistent at the one k-point (¼, ¼, ¼). Each run begins with a rough one in PBEsol, which in a charged cell gives a BRMIX warning, as it starts from neutral atoms. Every run is a single point at a structure that r²SCAN relaxed in our DFT code, in a cell that a learned potential had quenched. A defect's structure is a minimum from a search about one site. It needn't be the lowest there, nor its charge the stable one. The cell has one defect for about 100 O, and a uniform background cancels any charge. Its O are matched to the perfect film's by the least movement, which also names any vacant site, and a distance from the defect is from the nearest of that site and its H. r²SCAN and LAK are meta-GGAs, and HSE06 is a screened hybrid. A quadrupole coupling, as NMR sees it, is C_Q = eQV_zz/h, where V_zz is the largest principal value in size of the electric field gradient at the nucleus, with the atoms at rest and no spin. η is that tensor's asymmetry, from 0 to 1, and near 1 the sign of C_Q means little. Q is 2.85783 for ²H, −25.58 for ¹⁷O, 772 for ¹¹⁵In, 107 for ⁷¹Ga and 122 for ⁶⁷Zn, in mb (Pyykkö, Mol. Phys. 116, 1328, 2018), the last good to 8%. The cores are frozen, so their polarisation is left out. The atoms described are any H, any hydroxyl's O, the nearest metal to any H on metal and, where electrons are trapped, the nearby metal or pair of metals whose spheres gain most s electrons in r²SCAN. Beside an H, those must also match the metals that hold the electrons in our DFT code. If that leaves no O or no metal, the most changed one is added, which is that within 4 Å whose 1s level the defect moves most, up or down. In, Ga and Zn count as bonded to O within 2.65, 2.35 and 2.5 Å, and to H within 2.45, 2.2 and 2.25, and H to O within 1.3. Against PySCF's r²SCAN with all electrons in 11 small molecules, the gradients at In, Ga and Zn were on average 10 to 12% too small with the usual potentials, and 2 to 4% with semicore ones, which free the next s and p shells. With either they were about 4% too small at O, and 3% too large at H. In four cells of amorphous InGaZnO₄, semicore potentials raised In's by 10%, Ga's by 9% and Zn's by 4%. No value here is corrected for that. In five defects' cells with the usual potentials, a cutoff of 600 eV or four k-points moved an element's in r²SCAN by under 1% on average. No larger cell was tried, and no second code has repeated a film. Against seven measured couplings of Zn, Ga and O in crystalline oxides and hydroxides, r²SCAN's median miss was 20%, which misses our bar of 15%, LAK's 20% and HSE06's 18%. r²SCAN's were 20 to 26% too small at three Ga, 43% at the one Zn, and up to 17% too large at three O. With semicore potentials, which we tried afterwards, its median miss was 18%. We found none at In or H, or in a film. Sites with no such form, which can be most of them, give no value. Two sites that lead to one form count once, and a quantity is over those that have it in all its methods. The methods share their atoms, so they can agree on a difference that is only the sample's scatter."], "members": [{"member": "In:Ga:Zn = 1:2:1, cooled at 10 K/ps", "note": "Over 17 values, with a standard error of about 21. In 5, the form leaves a lasting rearrangement of the film.", "r²SCAN": 285.0, "LAK": 292.0, "HSE06": 304.0}, {"member": "In:Ga:Zn = 3:2:1, cooled at 10 K/ps", "note": "Over 28 values, with a standard error of about 15. In 4, the form relaxes to another structure in HSE06. In 5, the form is shallow in r²SCAN, and may ionise in a larger cell. In 1, the form leaves a lasting rearrangement of the film.", "r²SCAN": 216.0, "LAK": 224.0, "HSE06": 231.0}], "agreement": {"margin": 30.0, "all methods": {"on_each_member's_sign": {"agree": 2, "disagree": 0}, "on_each_pair's_order": {"agree": 1, "disagree": 0}}, "LAK against r²SCAN": {"on_each_member's_sign": {"agree": 2, "disagree": 0}, "on_each_pair's_order": {"agree": 1, "disagree": 0}, "mean_difference": 7.5, "mean_absolute_difference_as_percent_of_the_mean_size": 3.0, "mean_absolute_difference_in_changes_between_members_as_percent_of_their_mean_size": 1.4}, "HSE06 against r²SCAN": {"on_each_member's_sign": {"agree": 2, "disagree": 0}, "on_each_pair's_order": {"agree": 1, "disagree": 0}, "mean_difference": 17.0, "mean_absolute_difference_as_percent_of_the_mean_size": 6.8, "mean_absolute_difference_in_changes_between_members_as_percent_of_their_mean_size": 5.8}}}, {"quantity": "the mean over a film of the size of ¹¹⁵In's C_Q at the most changed metal within 4 Å at charge +2, in MHz", "methods_and_checks": ["Plane-wave PAW DFT in VASP 6.6.1, with the potentials In_d, Ga_d_GW, Zn, O and H, at 450 eV, in a periodic amorphous cell of about 72 metal atoms, made self-consistent at the one k-point (¼, ¼, ¼). Each run begins with a rough one in PBEsol, which in a charged cell gives a BRMIX warning, as it starts from neutral atoms. Every run is a single point at a structure that r²SCAN relaxed in our DFT code, in a cell that a learned potential had quenched. A defect's structure is a minimum from a search about one site. It needn't be the lowest there, nor its charge the stable one. The cell has one defect for about 100 O, and a uniform background cancels any charge. Its O are matched to the perfect film's by the least movement, which also names any vacant site, and a distance from the defect is from the nearest of that site and its H. r²SCAN and LAK are meta-GGAs, and HSE06 is a screened hybrid. A quadrupole coupling, as NMR sees it, is C_Q = eQV_zz/h, where V_zz is the largest principal value in size of the electric field gradient at the nucleus, with the atoms at rest and no spin. η is that tensor's asymmetry, from 0 to 1, and near 1 the sign of C_Q means little. Q is 2.85783 for ²H, −25.58 for ¹⁷O, 772 for ¹¹⁵In, 107 for ⁷¹Ga and 122 for ⁶⁷Zn, in mb (Pyykkö, Mol. Phys. 116, 1328, 2018), the last good to 8%. The cores are frozen, so their polarisation is left out. The atoms described are any H, any hydroxyl's O, the nearest metal to any H on metal and, where electrons are trapped, the nearby metal or pair of metals whose spheres gain most s electrons in r²SCAN. Beside an H, those must also match the metals that hold the electrons in our DFT code. If that leaves no O or no metal, the most changed one is added, which is that within 4 Å whose 1s level the defect moves most, up or down. In, Ga and Zn count as bonded to O within 2.65, 2.35 and 2.5 Å, and to H within 2.45, 2.2 and 2.25, and H to O within 1.3. Against PySCF's r²SCAN with all electrons in 11 small molecules, the gradients at In, Ga and Zn were on average 10 to 12% too small with the usual potentials, and 2 to 4% with semicore ones, which free the next s and p shells. With either they were about 4% too small at O, and 3% too large at H. In four cells of amorphous InGaZnO₄, semicore potentials raised In's by 10%, Ga's by 9% and Zn's by 4%. No value here is corrected for that. In five defects' cells with the usual potentials, a cutoff of 600 eV or four k-points moved an element's in r²SCAN by under 1% on average. No larger cell was tried, and no second code has repeated a film. Against seven measured couplings of Zn, Ga and O in crystalline oxides and hydroxides, r²SCAN's median miss was 20%, which misses our bar of 15%, LAK's 20% and HSE06's 18%. r²SCAN's were 20 to 26% too small at three Ga, 43% at the one Zn, and up to 17% too large at three O. With semicore potentials, which we tried afterwards, its median miss was 18%. We found none at In or H, or in a film. Sites with no such form, which can be most of them, give no value. Two sites that lead to one form count once, and a quantity is over those that have it in all its methods. The methods share their atoms, so they can agree on a difference that is only the sample's scatter."], "members": [{"member": "In:Ga:Zn = 1:2:1, cooled at 10 K/ps", "note": "Over 6 values, with a standard error of about 27. In 3, the form leaves a lasting rearrangement of the film. In 1, the form lies over another that a wider search found at its site. In 1, the form relaxes to another structure in HSE06.", "r²SCAN": 231.0, "LAK": 227.0, "HSE06": 244.0}, {"member": "In:Ga:Zn = 3:2:1, cooled at 10 K/ps", "note": "Over 18 values, with a standard error of about 12. In 3, the form lies over another that a wider search found at its site. In 2, the form leaves a lasting rearrangement of the film. In 1, the form relaxes to another structure in HSE06.", "r²SCAN": 260.0, "LAK": 257.0, "HSE06": 277.0}], "agreement": {"margin": 38.0, "all methods": {"on_each_member's_sign": {"agree": 2, "disagree": 0}, "on_each_pair's_order": {"agree": 0, "disagree": 0, "too_close_to_tell": 1}}, "LAK against r²SCAN": {"on_each_member's_sign": {"agree": 2, "disagree": 0}, "on_each_pair's_order": {"agree": 0, "disagree": 0, "too_close_to_tell": 1}, "mean_difference": -3.5, "mean_absolute_difference_as_percent_of_the_mean_size": 1.4, "mean_absolute_difference_in_changes_between_members_as_percent_of_their_mean_size": null}, "HSE06 against r²SCAN": {"on_each_member's_sign": {"agree": 2, "disagree": 0}, "on_each_pair's_order": {"agree": 0, "disagree": 0, "too_close_to_tell": 1}, "mean_difference": 15.0, "mean_absolute_difference_as_percent_of_the_mean_size": 6.1, "mean_absolute_difference_in_changes_between_members_as_percent_of_their_mean_size": null}}}]}